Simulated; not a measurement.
{"formula": "Y2O3", "space_group": "Ia-3", "property": "point defect", "of": {"defect": "B on O's site"}, "method": {"name": "HSE06 supercell at one k-point, with the atoms relaxed from where r²SCAN left them after a search in PBEsol, and corrected for its size, with r²SCAN's changes of energy in a larger supercell of 160 atoms", "program": "VASP 6.6.1, with our DFT code for the band gap and the permittivities, and pydefect 0.10.1 for the correction", "known_error": "This sort of defect wasn't checked systematically, but donors' levels deeper than 0.1 eV were 0.3 eV from measured ones on average, and anion vacancies' 0.5 eV; those tests had no larger supercell and no relaxation in the hybrid. This method failed a later check on impurities of many sorts, though it would have passed without the cases in Ge. It missed 11 of 52 measured levels, and we allowed at most a fifth. With each missed one put at a band edge, it was off by 17% of the gap on average, and a guess of mid-gap by 24%. That leaves out 54 more, which it hadn't settled or hadn't been run for. Of the 33 in hosts other than Ge it missed 2, and was off by 9%, against that guess's 24%."}, "notes": ["The remaining notes are on the crystal's structure and ground state.", "The gap in r²SCAN is typically 20 to 30% too narrow, by our tests."], "caution": "Some of these results are doubtful; see the notes after them.", "structure": {"cell": {"a": 10.61}, "sites": [["Y", "8a", 0, 0, 0], ["Y", "24d", 0.2826, 0, 0.25], ["O", "48e", 0.0983, 0.1408, 0.6299]], "relaxed_in": "r²SCAN", "starting_structure": "a measured one from the Crystallography Open Database"}, "values": {"host_band_gap_eV": 5.65, "stable_charges": [3, 2, 0, -1, -3], "further_charges_may_be_stable": true, "transition_levels": [{"charges": "+3/+2", "above_valence_band_eV": 3.56, "below_conduction_band_eV": 2.1}, {"charges": "+2/0", "above_valence_band_eV": 4.25, "below_conduction_band_eV": 1.41}, {"charges": "0/-1", "above_valence_band_eV": 4.41, "below_conduction_band_eV": 1.25}, {"charges": "-1/-3", "above_valence_band_eV": 5.37, "below_conduction_band_eV": 0.28}], "capture_of_a_carrier": {"charge_before": 2, "captures": "hole", "zero_phonon_line_eV": 3.56, "relaxation_energy_eV": 0.96, "mean_phonon_energy_meV": 57, "huang_rhys_factor": 17.0, "classical_barrier_to_nonradiative_capture_eV": 1.74, "emission_peak_if_radiative_eV": 2.59, "emission_width_at_300_K_eV": 0.62}}, "ground_state": {"method": "r²SCAN", "program": "our DFT code", "energy_above_hull_meV_per_atom": 0, "magnetic_order": "none"}, "notes_on_the_results": {"notes": ["Charges from +3 to −3 were calculated, in a supercell of 80 atoms whose images lie 10.6 Å apart. There, at one mean-value k-point, away from Γ, VASP relaxed 61 defect structures with PBEsol, and then, with r²SCAN, the best at each charge that the defect held. A relaxation stops, often at its first step in the second functional, once it is predicted to gain under 4 meV more in the first or 8 meV in the second, and that gain is counted. One that runs out of steps may have up to 50 meV left. The size correction (after Kumagai and Oba) uses a static permittivity of 12.8.", "VASP then relaxed the perfect cell and seven of the defect's structures in HSE06, on the same lattice. The perfect cell's atoms moved by up to 0.01 Å, which gained 0.01 eV, and the defect's structures were given the same moves beforehand. The valence-band top is the perfect cell's highest level, moved by r²SCAN's step from its k-point to the true top, and the gap of 5.7 eV is HSE06's by our DFT code.", "With r²SCAN, VASP also relaxed the states that are stable or nearly so in a larger supercell, of 160 atoms whose images lie 15.0 Å apart, and corrected them likewise. That changed their energies by +0.11 eV at +3, +0.04 eV at +2, +0.03 eV at +1, −0.03 eV at 0, 0.00 eV at −1, +0.01 eV at −2 and +0.06 eV at −3. HSE06 wasn't run in that cell, and its energies at those charges are given the same changes.", "As the Fermi level rises through the gap, the defect's charge goes from +3 to +2, then 0, then −1, then −3. (+3/+2) lies 3.56 eV above the valence-band top and 2.10 eV below the conduction-band bottom. (+2/0) lies 4.25 eV above the valence-band top and 1.41 eV below the conduction-band bottom. It takes more than one electron at once (negative U), and there the charge +1 lies 0.18 eV higher. (0/−1) lies 4.41 eV above the valence-band top and 1.25 eV below the conduction-band bottom. (−1/−3) lies 5.37 eV above the valence-band top and 0.28 eV below the conduction-band bottom. It takes more than one electron at once, but there the charge −2 lies 0.01 eV higher, so near that a negative U isn't shown.", "Counting from the valence-band top, the study from r²SCAN's energies, in the same gap, has (+3/+2) at 3.46 eV; (+2/0) at 4.13 eV; (0/−1) at 4.43 eV; (−1/−2) at 5.21 eV; (−2/−3) at 5.38 eV.", "At a charge of −3, it has 4 Y at 2.28 to 2.54 Å, where O had 4 Y at 2.25 to 2.33 Å, and lies 0.4 Å off the site. At a charge of −1, it has 1 O at 1.60 Å and 1 Y at 2.42 Å, where O had 4 Y at 2.25 to 2.33 Å (of which 3 Y are now 2.65 to 4.03 Å away), and lies 1.7 Å off the site. At a charge of 0, with one unpaired electron and 36% of the atoms' spin on one B, it has 1 O at 1.49 Å, where O had 4 Y at 2.25 to 2.33 Å (of which 4 Y are now 2.49 to 4.05 Å away), and lies 1.7 Å off the site. At a charge of +2, with one unpaired electron and 58% of the atoms' spin on two Y, it has 2 O at 1.41 Å, where O had 4 Y at 2.25 to 2.33 Å (of which 4 Y are now 2.63 to 4.75 Å away), and lies 2.3 Å off the site. At a charge of +3, it has 2 O at 1.40 Å, where O had 4 Y at 2.25 to 2.33 Å (of which 4 Y are now 2.63 to 4.76 Å away), and lies 2.2 Å off the site.", "The defect's own relaxation in HSE06 gained 0.01 eV at +3, 0.03 eV at +2, 0.03 eV at +1, 0.01 eV at 0, 0.01 eV at −1, 0.01 eV at −2 and 0.01 eV at −3.", "At a charge of +2 the defect can capture a hole from the valence-band top, which frees 3.56 eV. The atoms then move, by 2.3 amu^½ Å in mass-weighted distance, and give 0.96 eV to phonons, so the emission peaks at 2.59 eV. Of that relaxation, 0.38 eV is the correction for the cell's size, mostly for the ions' polarisation beyond it. The motion and its forces are only those within the cell. By the forces that set off that motion, the phonons' mean energy is 57 meV, and so the Huang–Rhys factor is 17. That makes the band 0.55 eV wide at half its height in the cold, and 0.62 eV at 300 K. The two states' parabolas cross 1.7 eV up, which is the classical barrier to capture without light. Any error in HSE06's gap passes into these energies. Stiff modes rule the phonons' mean energy, so the Huang–Rhys factor is a lower bound. In our one test, HSE06 put the emission of C in GaN 0.6 eV too low.", "At a charge of +3 at least one starting structure didn't settle, or rearranged the whole cell, and is left out. That near the conduction-band bottom, and at so high a charge, (−1/−3) may not lie in the gap at all, given the error of the correction for the cell's size.", "No charge more positive than +3 was calculated, though it may reach one, so a level may be missing. At a charge of +2 and +3 it has moved so far that it is really an interstitial beside a vacancy. Only the nearest neighbours are listed, so longer bonds may be left out.", "In the study in r²SCAN, the last electron at a charge of −3 is bound hardly more deeply, if at all, than one that traps itself in the perfect crystal, which gains perhaps 0.41 eV with its self-interaction avoided. So it may belong or pass to the host, and that charge may not be stable. HSE06 often makes so wide a gap too narrow, by a few tenths of an eV or, in the widest, by over 2 eV, so levels may lie further from one edge or both than is given, and one just inside the true gap may be missed.", "The functionals r²SCAN and HSE06 agree that this defect can turn positive (a donor level) or negative (an acceptor level), but not on its charges: in r²SCAN it is stable at a charge of +3, +2, 0, −1, −2 and −3; in HSE06 at +3, +2, 0, −1 and −3. A level counts here however deep it is, and needn't dope the crystal. Further charges may be stable in each. Of the levels that can be compared, (+3/+2) differs most: r²SCAN and HSE06 put it 61% and 63% of the way up their gaps, and differ by 2% of the gap. These results aren't independent: the hybrid starts from r²SCAN's structures and spins and tries no other charge, and r²SCAN takes HSE06's band edges. The defect wasn't calculated in DD-RSH-CAM.", "The remaining notes are on the crystal's structure and ground state.", "Only estimates put some other structures of this formula higher, so one may still be lower. They rest partly on a stored DFT result in ABINIT's r²SCAN, shifted by a fit to the scale of our DFT code's r²SCAN, and partly on structures that a learned potential relaxed, and DFT didn't."]}, "run_times": {"this_property": ["Our DFT code, r²SCAN single point (40 atoms, 3×3×3 k-mesh): 11 s on 4 vCPUs (Intel Xeon 6975P-C).", "Our DFT code, HSE06 single point with band energies (40 atoms, 2×2×2 k-mesh, bands at 2 k-points): 1.7 min on 16 vCPUs (AMD EPYC).", "Our DFT code, r²SCAN single point with band energies (40 atoms, 32 k-points, bands at 4 k-points): 79 s on 4 vCPUs (AMD EPYC 7R43).", "Our DFT code, r²SCAN DFPT Γ-point phonons, permittivity and Born charges with their ground state (40 atoms, 3×3×3 k-mesh, further k-points of its own for the field's response): 6 s on one H100 GPU.", "pydefect, finite-size charge corrections, 77 runs: 2 to 4 s each on 4 vCPUs, summing to 3.0 min.", "Its runs, timed or not, include those on the perfect crystal, and the semilocal search for the defect's structures."]}}